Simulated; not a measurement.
{"formula": "Pt4Zn3Al", "space_group": "I4/mmm", "property": "relaxed structure and formation energy", "method": {"name": "r²SCAN", "program": "our DFT code", "known_error": "On alloys and other crystals with few anions or none in our tests, it missed measured formation enthalpies by 0.05 eV per atom and volumes by 1.5% on average. Its competing phases and elements may have used any of our builds. Put on one zero, their energies agreed within 0.13 meV per atom in nine of ten, but about one magnetic run in fifty ended in another state."}, "notes": ["A learned potential took the relaxation's first steps, and DFT finished it. No distortion of lower symmetry was looked for, except any that an order of spins or orbitals brings, so the crystal may be unstable against one.", "The values with spin–orbit coupling rest on a further run, with no atom moved. All the others leave it out. In our tests on six compounds, our DFT code and VASP differed by 0.01 eV per atom on average in the coupling's effect on the formation energy.", "The hull is built from a list of measured and predicted phases of these elements, in the same method. Most of those were relaxed by a learned potential and then loosely by DFT, which in a few left the potential's cell as it was.", "In our tests the cohesive energies of 22 transition metals missed by 0.4 eV per atom on average, and a compound carries its elements' errors in proportion.", "The states at the Fermi level are averaged over about 0.1 eV.", "A label such as Zn1 counts that element's sites, in the structure's order.", "The formation energy is relative to fcc Pt, hcp Zn and fcc Al.", "Our list of phases has no other structure of this formula, so none was compared."], "values": {"formation_energy_eV_per_atom": -0.758, "energy_above_hull_meV_per_atom": 2, "cohesive_energy_eV_per_atom": 4.6, "band_gap_eV": 0.0, "states_at_fermi_level_per_eV_per_atom": 0.19, "unenhanced_sommerfeld_coefficient_mJ_per_K2_per_mol_of_atoms": 0.44, "density_g_per_cm3": 14.69, "volume_Å3_per_atom": 14.17, "magnetic_order": "none", "formation_energy_with_spin_orbit_eV_per_atom": -0.724, "band_gap_with_spin_orbit_eV": 0.0, "states_at_fermi_level_with_spin_orbit_per_eV_per_atom": 0.19, "dimensions_of_bonding": 3, "is_polar": false, "nearest_neighbours_Å": {"Pt–Al": 2.64, "Pt–Zn": 2.64}, "neighbours": {"Pt": "6 Zn (2 at 2.64, 2 at 2.68 and 2 at 2.71 Å), 2 Al at 2.64 Å and 4 Pt at 2.85 Å [cuboctahedron]", "Zn1": "8 Pt at 2.64 Å and 4 Al at 2.85 Å [cuboctahedron]", "Zn2": "8 Pt (4 at 2.68 and 4 at 2.71 Å) and 4 Zn at 2.85 Å [cuboctahedron]", "Al": "8 Pt at 2.64 Å and 4 Zn at 2.85 Å [cuboctahedron]"}, "lowest_mixture_of_other_formulas": [{"formula": "Pt6Zn5Al", "space_group": "Immm", "share_of_atoms": 0.9, "formation_energy_eV_per_atom": -0.721, "structure_is_from": "Alexandria"}, {"formula": "PtAl", "space_group": "P2_13", "share_of_atoms": 0.1, "formation_energy_eV_per_atom": -1.11, "structure_is_from": "the Materials Project"}], "energy_above_that_mixture_meV_per_atom": 2}, "structure": {"cell": {"a": 4.025, "c": 14.002}, "sites": [["Pt", "8g", 0, 0.5, 0.1222], ["Zn", "2a", 0, 0, 0], ["Zn", "4e", 0, 0, 0.2484], ["Al", "2b", 0, 0, 0.5]], "relaxed_in": "r²SCAN", "before_relaxation": {"source": "a calculated one from the Alexandria database", "space_group": "I4/mmm", "cell": {"a": 4.079, "c": 14.039}, "sites": [["Pt", "8g", 0, 0.5, 0.1215], ["Zn", "2a", 0, 0, 0], ["Zn", "4e", 0, 0, 0.2483], ["Al", "2b", 0, 0, 0.5]]}}, "notes_on_the_results": {"notes": ["The relaxed crystal is itself among the listed phases, one from Alexandria.", "No lower state came from starting with parallel spins."]}, "run_times": {"relaxation_and_ground_state": ["The learned potential PET-MAD, first guess at the structure, which DFT may not use (8 atoms): 12 s on 4 vCPUs (AMD EPYC).", "Our DFT code, r²SCAN single point, 5 runs (8 atoms): from 6 s (288 k-points, light settings) to 12 s (800 k-points) on 4 vCPUs (AMD EPYC), summing to 44 s.", "Our DFT code, r²SCAN relaxation (8 atoms, 400 k-points, 5 steps): 15 s on 4 vCPUs (AMD EPYC).", "Our DFT code, r²SCAN relaxation (8 atoms, 800 k-points, 4 steps): 8 s on 16 vCPUs (AMD EPYC).", "Our DFT code, r²SCAN single point with band energies (8 atoms, 400 k-points, bands at 172 k-points): 17 s on 4 vCPUs (AMD EPYC).", "Our DFT code, r²SCAN single point with density of states (8 atoms, 147 k-points, 1,176-point k-mesh for the density of states): 14 s on 4 vCPUs (AMD EPYC).", "Our DFT code, r²SCAN+SOC single point with density of states (8 atoms, 147 k-points, 1,176-point k-mesh for the density of states): 13 s on 16 vCPUs (AMD EPYC).", "Together these used 12 vCPU-minutes."]}}